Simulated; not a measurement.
{"formula": "LuBiO4", "space_group": "C2/c", "property": "band gap", "method": {"name": "HSE06, without phonons or spin–orbit coupling, but for the values that name the coupling", "program": "dft", "known_error": "In our tests on 150 semiconductors to which it gave 1 to 4 eV, HSE06 missed the measured gap by 0.3 eV on average, and was up to about 1 eV too narrow in ionic ones."}, "notes": ["The change that spin–orbit coupling makes to the gap is from HSE06 made self-consistent with it.", "Coordinates of k are in the reciprocal axes of the conventional cell.", "The remaining notes are on the crystal's structure and ground state.", "The ground state's two gaps alone don't show whether spin–orbit coupling has inverted the bands."], "values": {"band_gap_eV": 2.03, "gap_type": "indirect", "valence_top_at": "zone-boundary point k = (0, 1, 0)", "conduction_bottom_at": "Γ", "least_direct_gap_eV": 2.11, "least_direct_gap_at": "Γ", "band_gap_with_spin_orbit_eV": 2.07, "least_direct_gap_with_spin_orbit_eV": 2.14}, "structure": {"cell": {"a": 7.168, "b": 10.979, "c": 5.201, "beta": 131.79}, "sites": [["Lu", "4e", 0, 0.1341, 0.25], ["Bi", "4e", 0, 0.6064, 0.25], ["O", "8f", 0.1823, 0.2808, 0.6718], ["O", "8f", 0.248, 0.0279, 0.7609]], "relaxed_in": "r²SCAN", "starting_structure": "a calculated one from the Open Quantum Materials Database"}, "ground_state": {"method": "r²SCAN", "program": "dft", "energy_above_hull_meV_per_atom": 0, "band_gap_eV": 0.99, "band_gap_with_spin_orbit_eV": 0.99, "magnetic_order": "none"}, "run_times": {"this_property": ["HSE06 single point with band energies, 2 runs (12 atoms): 52 s (90 k-points, bands at 2 k-points) and 53 s (112 k-points, bands at 1 k-point) on 16 vCPUs (AMD EPYC).", "HSE06+SOC single point with band energies (12 atoms, 90 k-points, bands at 1 k-point): 2.6 min on 32 vCPUs (AMD EPYC).", "Together these used 1.9 vCPU-hours."]}}